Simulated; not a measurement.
{"material": "Au(001) on TiSi₂(111) (C49 structure)", "family": "metal films on silicides and a germanide", "design": {"metal": "Au(001)", "substrate": "C49-TiSi2(111)"}, "interface": "Au(001) on TiSi₂(111) (C49 structure)", "metal_structure": "fcc", "model": "A clean film on a clean face, at 0 K. It is strained to a common cell with at least six of its atoms to a layer, and never to a smaller one or a multiple of that, even where the two lattices match, so it usually meets the face at many different sites. The work of adhesion is the work to part them, or twice the metal's surface energy if that is less. The contact angle follows from it by the Young–Dupré equation.", "method": "r²SCAN+rVV10 with PAW at 450 eV, in the DFT code. The learned potential PET-MAD searched for the face's reconstruction and the film's placing, and DFT relaxed the lowest that it found, with the ceramic's lower half held and the film's outer layers rigid. There is no dipole correction. The metal's surface energy is for the film's own strain, by r²SCAN+rVV10, with its own PAW datasets and a smooth cutoff centred on 420 eV. The crystal was strained in the plane as the film is, and its planes' spacing was relaxed. A slab of eight such planes, with one cell in the plane and so no room to reconstruct, was relaxed, and counted from that crystal. With no strain that method gives 1.38 J/m², against 1.39 at 450 eV in the DFT code. Each material's crystal, the ceramic's surface energy and an insulator's band edges were calculated once beforehand, and aren't among this design's timed runs. The crystals and edges are from the DFT code, and a surface energy whose method isn't given above is from the DFT code.", "check_against_measurements": {"summary": "No measurement of wetting was found for these crystals, so the values are unchecked. On insulating oxides and halides, the same method's changes were 0.73 J/m² off, against 0.84 for predicting none.", "properties": {}}, "caution": "Some of these results are doubtful; see the notes after them.", "work_of_adhesion_J_per_m2": 2.27, "work_to_part_J_per_m2": 2.27, "work_to_part_before_sides_relax_J_per_m2": 2.63, "work_to_part_by_PET_MAD_J_per_m2": 1.78, "given_back_as_sides_relax_J_per_m2": {"film": 0.22, "ceramic": 0.14}, "contact_angle_degrees": 42, "metal_surface_energy_J_per_m2": 1.3, "ceramic_surface_energy_mean_of_both_faces_J_per_m2": 1.95, "first_layer_above_highest_ceramic_atom_angstrom": 1.75, "first_layer_to_nearest_ceramic_atom": {"Au–Si": {"least_angstrom": 2.36, "mean_angstrom": 2.55, "film_atoms": 13, "film_atoms_near_the_least": 12, "near_means_within_angstrom": 0.35}, "Au–Ti": {"least_angstrom": 2.86, "mean_angstrom": 3.38, "film_atoms": 13, "film_atoms_near_the_least": 8, "near_means_within_angstrom": 0.35}}, "in_the_top_angstrom_of_a_cell_of_the_bare_face": "3 Si and 1 Ti", "area_angstrom2": 102.9, "film_principal_strains": [0.0113, -0.0685], "angle_as_laid_between_film_shortest_in_plane_bond_and_face_shortest_repeat_degrees": 22.8, "k_mesh": [3, 3, 1], "crystals": ["TiSi₂ is indexed in Cmcm, with a = 3.521 Å, b = 13.469 Å, c = 3.562 Å, as DFT relaxed it. It started from the Materials Project's entry mp-1077503, which PET-MAD relaxed first."], "structure_relaxed_by_PET_MAD": {"cell_angstrom": [[-7.852, -4.929, 0.0], [5.179, -9.859, 0.0], [0.0, 0.0, 28.57]], "elements": ["Si", "Si", "Si", "Ti", "Ti", "Ti", "Ti", "Ti", "Ti", "Si", "Si", "Si", "Si", "Si", "Si", "Si", "Si", "Si", "Si", "Si", "Si", "Ti", "Ti", "Ti", "Ti", "Ti", "Ti", "Si", "Si", "Si", "Si", "Si", "Si", "Si", "Si", "Si", "Si", "Si", "Si", "Ti", "Ti", "Ti", "Ti", "Ti", "Ti", "Si", "Si", "Si", "Si", "Si", "Si", "Si", "Si", "Si", "Si", "Si", "Si", "Ti", "Ti", "Ti", "Ti", "Ti", "Ti", "Si", "Si", "Si", "Si", "Si", "Si", "Si", "Si", "Si", "Au", "Au", "Au", "Au", "Au", "Au", "Au", "Au", "Au", "Au", "Au", "Au", "Au", "Au", "Au", "Au", "Au", "Au", "Au", "Au", "Au", "Au", "Au", "Au", "Au", "Au", "Au", "Au", "Au", "Au", "Au", "Au", "Au", "Au", "Au", "Au", "Au", "Au", "Au", "Au", "Au", "Au", "Au", "Au", "Au", "Au", "Au", "Au", "Au", "Au", "Au", "Au"], "positions_angstrom": [[-0.228, -1.939, 5.5], [-2.01, -11.797, 5.5], [-1.119, -6.868, 5.5], [-2.115, -9.245, 5.846], [-1.224, -4.316, 5.846], [4.846, -9.245, 5.846], [-5.698, -6.085, 6.572], [0.372, -11.014, 6.572], [1.263, -6.085, 6.572], [1.278, -3.538, 6.356], [-0.504, -13.396, 6.356], [0.387, -8.467, 6.356], [-3.274, -5.237, 7.154], [2.796, -10.166, 7.154], [-4.165, -10.166, 7.154], [-3.721, -7.691, 7.19], [-2.83, -2.762, 7.19], [3.24, -7.691, 7.19], [-0.238, -4.496, 8.098], [-2.019, -14.354, 8.098], [-1.128, -9.425, 8.098], [-1.303, -6.878, 8.179], [-0.412, -1.949, 8.179], [-2.194, -11.807, 8.179], [-5.633, -8.614, 8.912], [-4.742, -3.685, 8.912], [1.328, -8.614, 8.912], [-5.685, -6.065, 9.05], [0.385, -10.994, 9.05], [1.276, -6.065, 9.05], [-3.253, -7.779, 9.744], [-2.362, -2.85, 9.744], [3.708, -7.779, 9.744], [-2.817, -5.313, 9.746], [3.253, -10.242, 9.746], [-3.708, -10.242, 9.746], [0.568, -2.111, 10.519], [-1.226, -11.971, 10.505], [-0.324, -7.043, 10.516], [-0.444, -4.473, 10.671], [-2.22, -14.334, 10.676], [-1.33, -9.405, 10.678], [-4.739, -6.245, 11.379], [1.328, -11.169, 11.39], [2.229, -6.264, 11.4], [-5.822, -8.62, 11.54], [-4.898, -3.686, 11.473], [1.142, -8.625, 11.531], [-2.397, -5.386, 12.208], [3.673, -10.31, 12.194], [-3.266, -10.35, 12.2], [-2.858, -7.854, 12.206], [-1.955, -2.905, 12.185], [-3.715, -12.795, 12.237], [0.425, -4.549, 13.219], [-6.344, -4.651, 13.184], [-0.347, -9.571, 13.265], [0.439, -2.041, 13.025], [-1.268, -11.966, 13.0], [-0.477, -6.997, 13.018], [-4.71, -8.845, 13.855], [-3.819, -3.846, 13.767], [2.229, -8.77, 13.861], [-4.83, -6.28, 14.12], [1.218, -11.14, 14.276], [1.792, -6.21, 14.042], [-2.203, -8.002, 14.545], [-1.354, -3.132, 14.59], [-2.986, -13.0, 14.621], [-1.815, -5.481, 14.678], [4.099, -10.503, 14.608], [-2.537, -10.398, 14.538], [-6.417, -20.249, 16.274], [-6.767, -17.493, 16.401], [-7.023, -14.745, 16.446], [-7.453, -12.1, 15.887], [-3.29, -19.493, 16.706], [-3.968, -16.773, 16.78], [-4.303, -13.978, 16.648], [-4.487, -11.28, 15.842], [-0.465, -18.788, 16.677], [-1.347, -16.31, 15.862], [-9.338, -18.439, 16.542], [-9.714, -15.635, 16.855], [-5.53, -22.858, 16.829], [-7.217, -21.843, 18.801], [-7.697, -19.214, 18.684], [-8.2, -16.554, 18.895], [-8.768, -13.837, 18.81], [-4.383, -21.097, 18.792], [-4.993, -18.43, 18.84], [-5.487, -15.712, 18.87], [-6.073, -13.055, 18.632], [-1.574, -20.355, 18.8], [-2.108, -17.678, 18.796], [-2.615, -15.021, 18.8], [-3.273, -12.361, 18.821], [-3.921, -9.743, 18.871], [-6.012, -20.116, 21.02], [-6.603, -17.462, 21.02], [-7.194, -14.808, 21.02], [-7.785, -12.154, 21.02], [-3.197, -19.358, 21.02], [-3.788, -16.704, 21.02], [-4.38, -14.049, 21.02], [-4.971, -11.395, 21.02], [-0.383, -18.599, 21.02], [-0.974, -15.945, 21.02], [-9.417, -18.22, 21.02], [-10.008, -15.566, 21.02], [-5.42, -22.77, 21.02], [-7.123, -21.822, 23.07], [-7.714, -19.168, 23.07], [-8.306, -16.514, 23.07], [-8.897, -13.86, 23.07], [-4.309, -21.064, 23.07], [-4.9, -18.41, 23.07], [-5.491, -15.756, 23.07], [-6.083, -13.102, 23.07], [-1.494, -20.306, 23.07], [-2.086, -17.652, 23.07], [-2.677, -14.997, 23.07], [-3.268, -12.343, 23.07], [-3.86, -9.689, 23.07]]}, "structure_relaxed_by_DFT": {"cell_angstrom": [[-7.852, -4.929, 0.0], [5.179, -9.859, 0.0], [0.0, 0.0, 28.57]], "elements": ["Si", "Si", "Si", "Ti", "Ti", "Ti", "Ti", "Ti", "Ti", "Si", "Si", "Si", "Si", "Si", "Si", "Si", "Si", "Si", "Si", "Si", "Si", "Ti", "Ti", "Ti", "Ti", "Ti", "Ti", "Si", "Si", "Si", "Si", "Si", "Si", "Si", "Si", "Si", "Si", "Si", "Si", "Ti", "Ti", "Ti", "Ti", "Ti", "Ti", "Si", "Si", "Si", "Si", "Si", "Si", "Si", "Si", "Si", "Si", "Si", "Si", "Ti", "Ti", "Ti", "Ti", "Ti", "Ti", "Si", "Si", "Si", "Si", "Si", "Si", "Si", "Si", "Si", "Au", "Au", "Au", "Au", "Au", "Au", "Au", "Au", "Au", "Au", "Au", "Au", "Au", "Au", "Au", "Au", "Au", "Au", "Au", "Au", "Au", "Au", "Au", "Au", "Au", "Au", "Au", "Au", "Au", "Au", "Au", "Au", "Au", "Au", "Au", "Au", "Au", "Au", "Au", "Au", "Au", "Au", "Au", "Au", "Au", "Au", "Au", "Au", "Au", "Au", "Au", "Au"], "positions_angstrom": [[-0.228, -1.939, 5.5], [-2.01, -11.797, 5.5], [-1.119, -6.868, 5.5], [-2.115, -9.245, 5.846], [-1.224, -4.316, 5.846], [4.846, -9.245, 5.846], [-5.698, -6.085, 6.572], [0.372, -11.014, 6.572], [1.263, -6.085, 6.572], [1.278, -3.538, 6.356], [-0.504, -13.396, 6.356], [0.387, -8.467, 6.356], [-3.274, -5.237, 7.154], [2.796, -10.166, 7.154], [-4.165, -10.166, 7.154], [-3.721, -7.691, 7.19], [-2.83, -2.762, 7.19], [3.24, -7.691, 7.19], [-0.238, -4.496, 8.098], [-2.019, -14.354, 8.098], [-1.128, -9.425, 8.098], [-1.303, -6.878, 8.179], [-0.412, -1.949, 8.179], [-2.194, -11.807, 8.179], [-5.633, -8.614, 8.912], [-4.742, -3.685, 8.912], [1.328, -8.614, 8.912], [-5.685, -6.065, 9.05], [0.385, -10.994, 9.05], [1.276, -6.065, 9.05], [-3.253, -7.779, 9.744], [-2.362, -2.85, 9.744], [3.708, -7.779, 9.744], [-2.817, -5.313, 9.746], [3.253, -10.242, 9.746], [-3.708, -10.242, 9.746], [0.595, -2.123, 10.532], [-1.196, -11.984, 10.524], [-0.293, -7.055, 10.535], [-0.429, -4.491, 10.667], [-2.213, -14.351, 10.67], [-1.315, -9.427, 10.672], [-4.742, -6.254, 11.397], [1.324, -11.172, 11.404], [2.23, -6.268, 11.408], [-5.81, -8.636, 11.557], [-4.883, -3.702, 11.499], [1.158, -8.635, 11.553], [-2.376, -5.402, 12.212], [3.685, -10.329, 12.19], [-3.256, -10.359, 12.192], [-2.837, -7.868, 12.196], [-1.948, -2.922, 12.181], [-3.719, -12.816, 12.236], [0.466, -4.567, 13.239], [-6.376, -4.641, 13.19], [-0.344, -9.575, 13.274], [0.454, -2.065, 13.059], [-1.27, -11.979, 13.048], [-0.435, -7.009, 13.073], [-4.668, -8.85, 13.858], [-3.804, -3.887, 13.796], [2.232, -8.822, 13.876], [-4.928, -6.272, 14.123], [1.201, -11.173, 14.236], [1.862, -6.209, 14.06], [-2.176, -8.036, 14.541], [-1.366, -3.142, 14.588], [-3.005, -12.984, 14.632], [-1.781, -5.5, 14.698], [4.17, -10.494, 14.591], [-2.554, -10.409, 14.539], [-6.392, -20.304, 16.244], [-6.665, -17.528, 16.406], [-7.056, -14.786, 16.399], [-7.264, -12.091, 15.996], [-3.212, -19.513, 16.659], [-3.919, -16.769, 16.734], [-4.316, -13.964, 16.589], [-4.468, -11.238, 15.914], [-0.425, -18.699, 16.574], [-1.304, -16.157, 16.044], [-9.298, -18.313, 16.531], [-9.728, -15.58, 16.852], [-5.432, -22.841, 16.825], [-7.188, -21.848, 18.73], [-7.657, -19.213, 18.628], [-8.164, -16.551, 18.816], [-8.729, -13.822, 18.77], [-4.353, -21.069, 18.725], [-4.962, -18.415, 18.756], [-5.457, -15.695, 18.785], [-6.057, -13.043, 18.534], [-1.535, -20.342, 18.723], [-2.072, -17.676, 18.728], [-2.568, -15.021, 18.68], [-3.259, -12.369, 18.745], [-3.933, -9.753, 18.778], [-5.995, -20.128, 20.888], [-6.586, -17.474, 20.888], [-7.178, -14.82, 20.888], [-7.769, -12.165, 20.888], [-3.181, -19.37, 20.888], [-3.772, -16.715, 20.888], [-4.363, -14.061, 20.888], [-4.954, -11.407, 20.888], [-0.366, -18.611, 20.888], [-0.958, -15.957, 20.888], [-9.4, -18.232, 20.888], [-9.992, -15.578, 20.888], [-5.404, -22.782, 20.888], [-7.106, -21.834, 22.938], [-7.698, -19.18, 22.938], [-8.289, -16.526, 22.938], [-8.88, -13.872, 22.938], [-4.292, -21.076, 22.938], [-4.883, -18.422, 22.938], [-5.475, -15.768, 22.938], [-6.066, -13.113, 22.938], [-1.478, -20.318, 22.938], [-2.069, -17.663, 22.938], [-2.66, -15.009, 22.938], [-3.252, -12.355, 22.938], [-3.843, -9.701, 22.938]]}, "notes_on_the_results": {"warnings": ["To fit the cell, the film's area is reduced by over 5%. The metal's surface energy is that strained film's. The comparison with measurements used unstrained ones, so it doesn't test this one.", "The work to part, the contact angle and any cap on the work of adhesion are the strained film's too. A thick film or a drop would shed the strain, and its values would need a less strained cell."]}, "run_times": ["search of a film's placings with PET-MAD (124 atoms): 125 s on 16 vCPUs (AMD EPYC).", "r²SCAN+rVV10 relaxation of a slab, 5 runs (52 to 124 atoms): 89 to 626 s each on 16 vCPUs (AMD EPYC, Intel Xeon).", "r²SCAN+rVV10 relaxation of a metal's crystal and slab, 2 runs (8 atoms): 34 to 53 s each on 16 vCPUs (Intel Xeon)."]}